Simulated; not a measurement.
{"formula": "OsOF4", "space_group": "P2_1/c", "property": "relaxed structure and formation energy", "method": {"name": "r²SCAN+rVV10", "program": "our DFT code", "known_error": "On crystals of molecules or chains in our tests, it missed measured formation enthalpies by 0.07 eV per atom and volumes by 3% on average; but in 131 F-rich crystals, r²SCAN+rVV10, mostly without a U, made every volume smaller than the measured one, by 6% on average. Its competing phases and elements may have used any of our builds. Put on one zero, their energies agreed within 0.13 meV per atom in nine of ten, but about one magnetic run in fifty ended in another state."}, "notes": ["The values with spin–orbit coupling rest on a further run, with no atom moved. All the others leave it out. In our tests on six compounds, our DFT code and VASP differed by 0.01 eV per atom on average in the coupling's effect on the formation energy.", "The hull is built from a list of measured and predicted phases of these elements, in the same method. Most of those were relaxed by a learned potential and then loosely by DFT, which in a few left the potential's cell as it was.", "In our tests the cohesive energies of 22 transition metals missed by 0.4 eV per atom on average, and a compound carries its elements' errors in proportion.", "A label such as F1 counts that element's sites, in the structure's order.", "The formation energy is relative to hcp Os, O₂ molecules and F₂ molecules."], "caution": "Some of these results are doubtful; see the notes after them.", "values": {"formation_energy_eV_per_atom": -1.725, "energy_above_hull_meV_per_atom": 59, "cohesive_energy_eV_per_atom": 4.22, "band_gap_eV": 1.01, "gap_is_direct": false, "least_direct_gap_eV": 1.02, "density_g_per_cm3": 5.9, "volume_Å3_per_atom": 13.24, "magnetic_order": "none", "formation_energy_with_spin_orbit_eV_per_atom": -1.736, "band_gap_with_spin_orbit_eV": 1.03, "least_direct_gap_with_spin_orbit_eV": 1.03, "dimensions_of_bonding": 1, "is_polar": false, "nearest_neighbours_Å": {"Os–O": 1.64, "Os–F": 1.85}, "neighbours": {"Os": "1 O at 1.64 Å and 5 F at 1.85 to 2.07 Å [OsOF₅ octahedron, uneven bonds, angles 80 to 103°]", "O": "1 Os at 1.64 Å", "F1": "2 Os at 2.04 and 2.07 Å (136° apart)", "F2": "1 Os at 1.85 Å", "F3": "1 Os at 1.86 Å", "F4": "1 Os at 1.86 Å"}, "shortest_distances_of_other_pairs_Å": {"Os–Os": 3.81}, "lowest_mixture_of_other_formulas": [{"formula": "OsOF5", "space_group": "Pna2_1", "share_of_atoms": 0.583, "formation_energy_eV_per_atom": -1.779, "structure_is_from": "the Materials Project"}, {"formula": "OsOF3", "space_group": "P2_12_12_1", "share_of_atoms": 0.417, "formation_energy_eV_per_atom": -1.774, "structure_is_by_analogy": true}], "energy_above_that_mixture_meV_per_atom": 51}, "structure": {"cell": {"a": 5.203, "b": 12.421, "c": 5.554, "beta": 117.73}, "sites": [["Os", "4e", 0.0974, 0.145, 0.3198], ["O", "4e", 0.2522, 0.6187, 0.3294], ["F", "4e", 0.025, 0.2104, 0.9498], ["F", "4e", 0.2234, 0.0875, 0.6644], ["F", "4e", 0.2409, 0.0215, 0.234], ["F", "4e", 0.4567, 0.2088, 0.4194]], "relaxed_in": "r²SCAN+rVV10", "before_relaxation": {"source": "a calculated one from the Materials Project", "space_group": "P2_1/c", "cell": {"a": 5.378, "b": 12.568, "c": 5.591, "beta": 117.7}, "sites": [["Os", "4e", 0.1128, 0.1451, 0.3278], ["O", "4e", 0.2308, 0.622, 0.3176], ["F", "4e", 0.0478, 0.2104, 0.9618], ["F", "4e", 0.2336, 0.0861, 0.6711], ["F", "4e", 0.2422, 0.0216, 0.2336], ["F", "4e", 0.4659, 0.2064, 0.4332]]}}, "notes_on_the_results": {"notes": ["DFT reaches this structure both by itself and after a learned potential has taken the relaxation's first steps. No distortion of lower symmetry was looked for, except any that an order of spins or orbitals brings, so the crystal may be unstable against one.", "Through its 1 O and 5 F, Os shares corners with 2 Os (Os–F–Os 136°).", "The strongest bonds, judged by their lengths, form chains, and the shortest contact between those is O–F at 2.62 Å.", "The crystal lies 59 meV per atom above another structure of this formula, one built by analogy with a form of WOF₄, in space group C2/m. That structure has a formation energy of −1.784 eV per atom and 12.3 Å³ per atom, and is listed with 24 atoms in its primitive cell. On its own mesh of k-points, that structure's gap is 0.2 eV in r²SCAN+rVV10 (a full calculation may find another magnetic order, and a gap that differs by about 1 eV).", "Another structure of this formula, one from the Materials Project in space group P2_12_12_1, lies 1 meV per atom above the crystal, which counts as a tie, and has nearly the same volume.", "No moments survive from a start with parallel spins.", "The band gap is indirect, from Γ to a point near k = (0.09, 0, −0.46). The least direct gap lies at Γ. Here k is in the reciprocal axes of the conventional cell.", "At its size, the gap in r²SCAN+rVV10 is typically 20 to 40% too narrow, by our tests, and can be under half the real one."]}, "run_times": {"relaxation_and_ground_state": ["The learned potential PET-MAD, first guess at the structure, which DFT may not use (24 atoms): 18 s on 4 vCPUs (AMD EPYC).", "Our DFT code, r²SCAN+rVV10 single point, 2 runs (24 atoms, spin-polarised): 12 s (30 k-points) and 17 s (32 k-points) on 16 vCPUs (AMD EPYC).", "Our DFT code, r²SCAN+rVV10 single point (24 atoms, 24 k-points): 9 s on 4 vCPUs (AMD EPYC).", "Our DFT code, r²SCAN+rVV10 relaxation, 5 runs (24 atoms): from 7 s (30 k-points, 2 steps) to 30 s (32 k-points, 13 steps) on 16 vCPUs (AMD EPYC), summing to 84 s.", "Our DFT code, r²SCAN+rVV10 single point with band energies, 2 runs (24 atoms, 30 k-points): 7 s (bands at 15 k-points) and 10 s (bands at 93 k-points) on 16 vCPUs (AMD EPYC).", "Our DFT code, r²SCAN+rVV10+SOC single point with band energies (24 atoms, 24 k-points, bands at 13 k-points): 27 s on 16 vCPUs (AMD EPYC).", "Together these used 44 vCPU-minutes."]}}